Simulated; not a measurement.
{"formula": "La2MgNi2", "space_group": "Immm", "property": "magnetic ground state among collinear orders", "method": {"name": "r²SCAN", "program": "dft", "known_error": "On metals of V to Ni other than oxides and halides in our tests, it told rightly whether a magnet has a net moment or is an antiferromagnet in 82 of 96, made strong magnets' net moments 14% too large on average, and gave moments to 13 of 22 that have no magnetic order. Its competing phases and elements may have used any of our builds. Put on one zero, their energies agreed within 0.13 meV per atom in nine of ten, but about one magnetic run in fifty ended in another state."}, "notes": ["The moments are spins alone, and a site's is that within a sphere whose radius is about 0.4 of its atom's shortest bond.", "The polarisation is averaged over about 0.1 eV."], "caution": "Some of these results are doubtful; see the notes after them.", "structure": {"cell": {"a": 4.466, "b": 5.906, "c": 8.468}, "sites": [["La", "4i", 0, 0, 0.2936], ["Mg", "2b", 0, 0.5, 0.5], ["Ni", "4g", 0, 0.2908, 0]], "relaxed_in": "r²SCAN", "starting_structure": "a calculated one from the Alexandria database"}, "values": {"magnetic_order": "ferromagnetic", "kind_of_order_is_decided_in_this_method": false, "net_moment_μB_per_formula_unit": 0.3, "magnetisation_T": 0.031, "site_moments_μB": {"Ni": 0.1}, "spin_polarisation_at_fermi_level_percent": 5, "list_of_orders": [{"order": "parallel spins", "energy_meV_per_magnetic_atom": 0}, {"order": "no moments", "energy_meV_per_magnetic_atom": 0.5}]}, "ground_state": {"method": "r²SCAN", "program": "dft", "energy_above_hull_meV_per_atom": 52}, "notes_on_the_results": {"notes": ["By their coarse meshes of k-points, the list's energies can be several meV off.", "The crystal lies 52 meV per atom above another structure of this formula, one from the Materials Project in space group P4/mbm.", "The magnetic order is undecided, since the lowest states are too close to rank with confidence. One of them has no moments, and the values are for another. DFT often gives a metal weak moments that the real one lacks, so this one's may not be real.", "This is the lowest state found from seven collinear starts. The list's distances and energies, per Ni, are from rougher runs with fewer k-points, on the structure relaxed from parallel spins. With the full k-points, and relaxed only where that promised a gain, the best other state lies 1.4 meV per Ni higher."]}}